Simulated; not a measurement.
{"formula": "CeB6", "space_group": "Pm-3m", "property": "sound speeds, the Debye temperature, and rough estimates of the thermal conductivity", "method": {"name": "Christoffel's equation for sound, starting from the crystal as relaxed in vdW-DF-cx", "program": "VASP 6.6.1", "run_in": "vdW-DF-cx", "by_quantity": ["Debye temperature, longitudinal speed of sound, transverse speed of sound: vdW-DF-cx, from the elastic constants"], "in_general": "The elastic constants, from strained cells in the ground state's own method, give the speeds and the Debye temperature. Cahill's model gives the conductivity of a glass, and Slack's formula a rough one for the crystal, with no scattering calculated and the anharmonicity guessed from Poisson's ratio. In our test on 51 measured crystals, with r²SCAN's elastic constants, Slack's was typically off by a factor of 2.6, either way. The ground state's own program gives the stresses. Our own scripts fit the elastic constants to them, and apply the published formulas."}, "structure": {"cell": {"a": 4.108}, "sites": [["Ce", "1a", 0, 0, 0], ["B", "6f", 0.1979, 0.5, 0.5]], "relaxed_in": "vdW-DF-cx", "starting_structure": "a measured one from the Crystallography Open Database"}, "values": {"longitudinal_sound_speed_of_a_polycrystal_in_km/s": 8.26, "shear_sound_speed_of_a_polycrystal_in_km/s": 4.96, "Debye_mean_of_the_sound_speeds_in_km/s": 5.28, "highest_sound_speed_in_any_direction_in_km/s": 9.97, "lowest_sound_speed_in_any_direction_in_km/s": 3.89, "acoustic_impedance_of_a_polycrystal_in_MRayl": 40.5, "Debye_temperature_from_the_elastic_constants_in_K": 732, "least_lattice_thermal_conductivity_at_300_K_by_Cahill's_model_in_W/(m_K)": 1.57, "lattice_thermal_conductivity_at_300_K_by_Slack's_formula_in_W/(m_K)": null}, "notes_on_the_results": {"notes": ["Sound, from the elastic constants by VASP's vdW-DF-cx: in a polycrystal 8.26 km/s lengthwise and 4.96 in shear, from a bulk modulus of 174 GPa, a shear modulus of 121 GPa and a density of 4.91 g/cm³. Its acoustic impedance is 40.5 MRayl.", "The three waves' speeds in km/s are 9.97, 3.89 and 3.89 along a. Over all directions they range from 3.89 to 9.97.", "Debye temperature: 732 K, from a mean speed of 5.28 km/s, which is over the single crystal's directions and weights the slowest waves most.", "Cahill's model gives 1.57 W/(m K) at 300 K for the conductivity that its lattice would have as a glass, which is roughly the least that it could have.", "In vdW-DF-cx it is a metal, whose electrons carry and scatter heat, so Slack's estimate is left out."]}, "run_times": {"this_calculation": ["The learned potential PET-OMat, finite-difference Hessian to precondition DFT's relaxation, 3 runs (7 atoms): 9 to 12 s each on 4 vCPUs (AMD EPYC), summing to 31 s.", "VASP, vdW-DF-cx relaxation in a fixed cell for the elastic constants, 3 runs (7 atoms, 17×17×17 k-mesh, spin-polarised): from 1.9 min (2 steps) to 15 min (3 steps) on 16 vCPUs, summing to 26 min.", "Together these used 6.8 vCPU-hours."]}}